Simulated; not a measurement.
{"formula": "BaNi2Rh", "space_group": "R-3m", "property": "Bader charges", "method": {"name": "r²SCAN, with Bader's analysis of the density", "program": "our DFT code", "known_error": "In our tests on over 100 crystals, our DFT code's and VASP's mean charges of an element differed by 0.01 e in the median, and by about 0.3 e at most, in perchlorates, where our DFT code's match a calculation with all the electrons."}, "notes": ["A Bader charge is not an oxidation state: in a salt it's usually smaller, and in an alloy it also counts how the atoms share the space.", "Our own script averages the atoms' charges, and gives any maximum of the density on a bond between two like atoms of a non-metal or metalloid to those atoms.", "Electrons between the atoms, as in an electride, count as an atom's unless the density has a maximum there."], "caution": "The crystal's structure or ground state is in some doubt; see the notes after the results.", "values": {"mean_charges_e": {"Ba": 1.23, "Ni": -0.26, "Rh": -0.71}, "mean_basin_volumes_Å3": {"Ba": 27.8, "Ni": 15.7, "Rh": 23.2}}, "structure": {"cell": {"a": 4.2, "c": 16.181}, "sites": [["Ba", "3a", 0, 0, 0], ["Ni", "6c", 0, 0, 0.181], ["Rh", "3b", 0, 0, 0.5]], "relaxed_in": "r²SCAN", "starting_structure": "a calculated one from the Alexandria database"}, "ground_state": {"method": "r²SCAN", "program": "our DFT code", "energy_above_hull_meV_per_atom": 45, "magnetic_order": "antiferromagnetic", "kind_of_order_is_decided_in_this_method": false}, "notes_on_the_results": {"notes": ["The remaining notes are on the crystal's structure and ground state.", "The magnetic order is undecided, since the lowest states are too close to rank with confidence. DFT often gives a metal weak moments that the real one lacks, so this one's may not be real."]}, "run_times": {"this_property": ["Our DFT code, r²SCAN single point with Bader charges (8 atoms, 1,600 k-points, spin-polarised): 65 s on 16 vCPUs (AMD EPYC)."]}}